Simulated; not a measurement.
{"host": "amorphous W₄N", "what": "The cells of an amorphous conductor, as hosts for diffusing guests.", "lab_check": "Only four hosts' densities were compared with measured ones, and with no pass mark. The main method's was 3% under that of Ta–Si–N (from Pokela et al.'s atomic density, 1991), 7% over that of Ni–P (Ogi et al., 2002), 0.2% under that of CuZr (as quoted in arXiv:2508.11989), and 3% under that of Pd₄Si (as quoted by Rodríguez et al., 2022).", "method": "Plane-wave PAW r²SCAN, with a Gaussian smearing of 0.1 eV. The lattices and values are on a shifted 2×2×2 mesh, and the atoms were last relaxed at the one k-point (¼, ¼, ¼). PBEsol's and RPBE's densities only scale those cells to the same pressure. The states at the Fermi level are a mean over 0.5 eV, of both spins. Neighbours lie within 0.45 Å of the sum of the two covalent radii.", "cells": "3 periodic cells with no surface, chosen from four or five for a low energy and no strong Bragg peak, though so small a cell can be partly ordered or demixed. Learned potentials quenched them from the melt (NEP89, under 1 GPa, at about 200 and 600 K/ps; PET-MAD-S 1.6 at about 1000 K/ps), with springs to keep hot anions from pairing. The learned PET-MAD-S 1.6 annealed each briefly and kept whichever of 550 or more local disturbances, swaps of unlike atoms among them, lowered it, and r²SCAN relaxed it to about zero stress. Such a glass can still settle further, and a deposited film can be more porous, less pure or crystalline.", "atoms_in_a_cell": {"N": 20, "W": 80}, "in_r²SCAN_without_spin": {"density_g_cm3": 17.42, "one_cell's_rough_bulk_modulus_GPa": 300, "states_at_the_Fermi_level_per_eV_and_atom": 0.53, "mean_Bader_charges_e": {"N": -1.56, "W": 0.39}}, "density_g_cm3": {"r²SCAN": 17.42, "PBEsol": 17.65, "RPBE": 16.95}, "neighbours_in_r²SCAN": {"W around N": {"count": 5.28, "mean_Å": 2.12}, "N around W": {"count": 1.32, "mean_Å": 2.12}, "W around W": {"count": 12.25, "mean_Å": 2.96}}, "cells_in_r²SCAN_Å": [{"lattice": [[11.627, -0.086, 0.037], [-0.084, 11.11, -0.042], [0.036, -0.041, 11.028]], "atoms": "N 0.89 2.62 7.32; N 5.00 2.51 4.85; N 10.02 6.13 4.37; N 10.42 9.05 5.43; N 7.40 10.46 10.95; N 6.06 8.81 8.41; N 1.10 5.07 5.95; N 2.47 9.73 1.24; N 9.34 0.83 7.48; N 2.39 2.58 3.66; N 3.75 1.39 7.94; N 1.80 6.62 2.48; N 6.27 2.93 0.96; N 0.09 0.07 8.18; N 1.19 5.33 9.93; N 9.30 8.91 3.03; N 4.26 1.04 0.68; N 9.92 1.14 3.57; N 7.62 4.35 8.74; N 9.44 4.49 0.07; W 7.81 0.53 3.71; W 10.56 8.71 1.45; W 5.91 2.58 2.99; W 8.55 6.87 3.14; W 11.33 6.52 2.95; W 1.87 6.48 4.66; W 8.77 4.73 5.41; W 2.74 -0.01 10.74; W 2.53 4.47 0.11; W 9.87 1.81 5.56; W 11.22 4.32 4.39; W 10.02 0.64 1.50; W 4.72 6.66 5.19; W 4.92 4.46 1.19; W 10.91 4.67 9.69; W 10.04 7.18 6.16; W 3.68 9.20 4.32; W 3.88 6.64 2.65; W 5.57 0.01 10.60; W 2.23 0.27 4.07; W 3.04 2.09 1.82; W 4.28 6.88 10.83; W 4.42 4.64 9.20; W 5.70 9.26 6.48; W 8.95 3.00 3.21; W 7.77 4.29 1.19; W 10.84 7.79 9.31; W 0.60 6.63 7.26; W 1.54 8.74 10.76; W 6.61 2.92 9.96; W 6.09 8.28 3.64; W 2.36 6.80 9.13; W 7.70 9.55 1.87; W 5.14 0.06 2.48; W 5.28 0.48 5.01; W 10.76 4.19 1.59; W 9.54 2.41 10.73; W 6.53 8.52 10.39; W 8.10 8.40 8.05; W 8.47 2.85 7.77; W 0.76 2.34 0.15; W 0.68 0.75 6.08; W 4.34 9.01 1.32; W 7.70 0.05 6.46; W 11.26 10.83 10.24; W 0.27 2.09 3.16; W 5.72 0.78 7.99; W 1.26 9.47 8.23; W 3.25 10.85 6.66; W 0.87 11.02 1.64; W 1.77 4.47 2.58; W 3.21 5.22 6.76; W 0.73 6.50 0.54; W 6.56 5.20 3.73; W 6.48 6.84 1.40; W 8.27 0.48 9.29; W 9.29 6.59 0.25; W 4.12 9.33 9.09; W 3.86 2.25 9.97; W 6.33 4.74 7.14; W 1.80 3.88 8.65; W 7.03 2.68 5.45; W 3.07 8.07 6.74; W 3.93 4.16 4.08; W 4.37 2.85 6.71; W 10.99 4.10 7.01; W 5.15 7.02 8.07; W 1.54 8.71 2.77; W 9.12 9.37 10.42; W 8.41 9.17 4.90; W 10.85 1.90 8.47; W 7.27 6.94 5.93; W 0.91 9.05 5.45; W 7.43 1.23 1.08; W 10.77 10.45 3.93; W 10.19 9.95 7.26; W 6.78 5.72 9.97; W 9.09 5.84 8.16; W 1.86 1.13 8.60; W 1.69 3.11 5.46"}, {"lattice": [[11.222, -0.286, 0.237], [-0.288, 11.061, -0.012], [0.238, -0.012, 11.441]], "atoms": "N 6.77 4.44 1.39; N 4.33 3.49 8.05; N 6.75 3.26 5.24; N 6.58 2.36 8.76; N 9.21 4.74 10.94; N 0.45 4.72 6.69; N 9.05 3.66 5.72; N 0.12 7.79 3.89; N 0.67 2.51 8.63; N 4.55 9.13 1.84; N 9.86 8.85 7.23; N 10.64 2.95 0.54; N 6.36 0.48 10.90; N 7.93 7.18 1.58; N 10.63 6.69 1.45; N 1.07 9.99 6.99; N 2.97 1.06 6.96; N 6.83 6.75 6.57; N 1.01 10.33 3.14; N 9.63 8.28 9.74; W 9.35 8.04 0.35; W 5.40 3.79 9.82; W 0.99 4.32 3.76; W 8.08 9.78 7.59; W 10.00 10.51 1.06; W 10.78 1.97 2.36; W 0.19 8.59 8.25; W 9.48 6.68 3.15; W 8.31 -0.17 5.15; W 8.14 9.05 2.78; W 3.96 4.79 3.61; W 6.15 1.39 4.84; W 3.96 5.58 8.22; W 1.41 1.25 3.95; W 0.96 1.78 10.85; W 1.23 9.40 5.04; W 2.26 3.22 1.87; W 2.98 9.88 3.01; W 7.34 5.78 11.21; W 5.37 7.96 7.73; W 2.51 3.29 8.91; W 10.25 10.61 3.63; W 7.65 2.48 6.98; W 9.55 6.25 9.60; W 3.32 0.02 10.09; W 7.33 10.53 0.41; W 5.27 9.75 9.73; W 8.82 7.03 7.11; W 6.50 3.41 3.20; W 8.66 3.68 1.25; W 6.17 8.25 0.86; W 4.99 6.72 10.47; W 7.57 5.12 5.47; W 2.21 7.00 4.13; W 9.45 4.14 3.68; W 7.48 0.61 9.24; W 9.43 1.55 11.24; W 4.52 10.93 0.80; W 0.06 6.47 5.54; W 6.82 6.06 2.94; W 0.94 2.58 6.42; W 9.94 1.60 8.31; W 10.04 1.97 5.20; W 3.25 2.70 4.91; W 1.06 5.91 8.38; W 2.66 5.02 10.76; W 1.89 0.34 1.29; W 5.81 10.54 6.69; W 5.80 10.27 3.28; W 4.75 4.52 1.03; W 9.69 10.33 9.86; W 6.39 2.23 0.56; W 0.44 8.67 1.93; W 0.92 9.74 10.60; W 10.98 3.87 10.10; W 4.57 7.37 2.90; W 2.39 4.92 6.09; W 6.92 5.68 8.43; W 10.57 10.76 6.49; W 4.73 1.42 8.08; W 3.12 10.05 7.53; W 3.85 0.24 5.22; W 4.36 1.70 2.63; W 8.25 1.07 2.64; W 9.74 4.42 7.47; W 4.19 8.81 5.22; W 5.13 3.87 6.24; W 9.73 8.49 5.15; W 0.74 7.05 10.92; W 0.06 4.99 1.28; W 8.17 3.42 9.68; W 4.96 6.36 5.54; W 7.51 8.24 9.70; W 2.43 6.15 1.66; W 2.92 7.95 9.43; W 2.90 8.67 0.51; W 6.96 8.35 5.16; W 3.81 2.31 11.28; W 1.29 0.51 8.35; W 2.58 7.47 6.80"}, {"lattice": [[11.367, 0.128, 0.008], [0.126, 11.105, -0.003], [0.007, -0.002, 11.442]], "atoms": "N 10.00 10.05 8.74; N 4.89 0.72 7.70; N 9.69 11.11 5.86; N 11.34 8.37 7.37; N 1.56 3.67 11.12; N 9.55 3.61 2.27; N 5.63 7.43 10.37; N 9.55 1.52 3.60; N 4.34 1.38 0.64; N 10.60 6.14 6.88; N 7.89 0.36 1.85; N 6.05 1.48 10.01; N 11.14 11.10 1.82; N 1.43 1.23 9.70; N 1.26 5.75 1.95; N 10.87 2.03 0.16; N 7.98 8.46 11.27; N 1.62 7.12 4.24; N 9.35 8.80 3.05; N 0.46 6.38 9.32; W 5.69 3.39 10.28; W 4.04 7.23 6.83; W 1.63 2.33 7.87; W 7.91 4.61 9.79; W 9.67 5.97 5.05; W 3.87 3.89 8.47; W 3.67 7.59 0.16; W 5.15 4.61 5.95; W 5.16 8.93 4.72; W 5.79 2.23 4.34; W 3.76 6.47 4.41; W 11.04 9.73 5.92; W 7.94 4.43 1.01; W 10.10 3.39 4.38; W 8.90 3.34 7.10; W 6.39 2.68 7.34; W 5.97 4.98 3.11; W 3.75 9.53 2.25; W 7.45 5.66 7.29; W 3.42 4.91 10.89; W 5.98 9.07 0.14; W 3.06 0.18 8.84; W 6.73 8.61 7.20; W 3.91 10.71 11.35; W 2.51 4.57 6.34; W 8.71 10.03 10.22; W 0.97 0.47 0.25; W 10.82 1.52 6.47; W 8.56 0.23 7.73; W 8.02 1.83 9.75; W 1.76 9.16 10.65; W 0.74 6.52 11.42; W 10.90 8.12 3.95; W 8.05 9.17 4.64; W 9.24 7.78 6.95; W 3.57 3.55 3.84; W 6.21 0.09 6.06; W 11.02 1.99 2.27; W 10.46 3.97 11.25; W 3.88 2.00 6.41; W 6.42 0.74 0.44; W 1.68 7.85 2.19; W 1.08 5.10 4.00; W 11.10 9.29 0.93; W 5.44 5.97 8.91; W 2.48 6.71 9.05; W 9.29 6.90 0.11; W 6.45 10.85 3.13; W 1.72 3.65 1.61; W 8.26 9.39 1.55; W 2.45 8.91 4.88; W 8.30 1.31 5.12; W 1.03 6.83 6.19; W 5.89 7.83 2.49; W 10.94 8.33 9.44; W 6.14 10.81 9.09; W 3.47 5.63 1.99; W 10.53 5.35 2.12; W 7.57 4.09 4.96; W 8.37 6.79 2.71; W 1.12 10.67 3.36; W 0.31 11.01 8.77; W 5.90 5.96 0.37; W 4.23 10.02 6.84; W 2.77 1.29 2.07; W 6.73 6.82 5.04; W 4.84 3.22 1.36; W 3.77 0.29 4.30; W 7.93 2.28 2.56; W 2.98 2.28 10.68; W 1.84 9.02 7.74; W 9.96 5.69 8.79; W 4.33 8.68 9.23; W 7.62 7.53 9.46; W 1.38 2.32 4.66; W 1.71 0.12 6.21; W 9.28 0.76 0.40; W 11.35 4.28 6.67; W 1.06 4.45 9.39; W 10.40 2.60 8.99"}], "run_times": ["r²SCAN relaxations of a host's cell, and its pressures in PBEsol and RPBE, in the DFT code, 2 runs (100 atoms): 41 to 45 s each on one H100.", "r²SCAN relaxations of a host's cell, and its pressures in PBEsol and RPBE, in the DFT code, 2 runs (100 atoms): 47 to 56 s each on one H200.", "a search for open vacancies on the learned potential PET-MAD-S 1.6, 3 runs (100 atoms): 1,688 to 1,819 s each on 8 vCPUs (AMD EPYC).", "a search for paths on the learned potential PET-MAD-S 1.6, 3 runs (99 atoms): 927 to 2,814 s each on 4 vCPUs (AMD EPYC, Intel Xeon).", "r²SCAN relaxations and elastic bands in the DFT code, for a hop into a vacancy, 10 runs (99 atoms): 30 to 121 s each on one H200.", "r²SCAN relaxations and elastic bands in the DFT code, for a hop into a vacancy, 2 runs (99 atoms): 29 to 34 s each on one H100.", "searches for lower electronic states, and single points in r²SCAN, PBEsol and RPBE, in the DFT code, 3 runs (100 atoms): 28 to 32 s each on one H200.", "r²SCAN relaxations at two volumes in the DFT code (100 atoms): 13 s on one H100."]}